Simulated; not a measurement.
{"formula": "Al2SiTe6", "space_group": "C2/c", "property": "band gap", "method": {"name": "HSE06, without phonons or spin–orbit coupling, but for the values that name the coupling", "program": "dft", "known_error": "In our tests on 150 semiconductors to which it gave 1 to 4 eV, HSE06 missed the measured gap by 0.3 eV on average, and was up to about 1 eV too narrow in ionic ones."}, "notes": ["HSE06's band edges were sought on its k-mesh, at points where the ground state's bands lie at or near their edges, and where its own levels pointed to a narrower gap. So a place that symmetry doesn't fix is usually taken from those bands, and is only rough.", "The change that spin–orbit coupling makes to the gap is from HSE06 made self-consistent with it.", "Coordinates of k are in the reciprocal axes of the conventional cell."], "values": {"band_gap_eV": 1.9, "gap_type": "indirect", "valence_top_at": "zone-boundary point k = (0, 1, 0)", "conduction_bottom_at": "near k = (0.32, 0, 0.29)", "least_direct_gap_eV": 2.02, "least_direct_gap_at": "zone-boundary point k = (0.5, 0.5, 0)", "band_gap_with_spin_orbit_eV": 1.88, "least_direct_gap_with_spin_orbit_eV": 1.94}, "structure": {"cell": {"a": 13.654, "b": 12.999, "c": 8.544, "beta": 119.44}, "sites": [["Al", "8f", 0.2101, 0.1263, -0.0029], ["Si", "4e", 0, 0.6319, 0.25], ["Te", "8f", 0.0829, 0.0635, 0.1273], ["Te", "8f", 0.1317, 0.4663, 0.0286], ["Te", "8f", 0.144, 0.2539, 0.7176]], "relaxed_in": "r²SCAN+rVV10", "starting_structure": "a calculated one from the Alexandria database"}, "ground_state": {"method": "r²SCAN+rVV10", "program": "dft", "energy_above_hull_meV_per_atom": 119, "band_gap_eV": 1.42, "band_gap_with_spin_orbit_eV": 1.4, "magnetic_order": "none"}, "run_times": {"this_property": ["HSE06 single point with band energies, 2 runs (18 atoms): 17 s (2×2×2 k-mesh, bands at 1 k-point) and 35 s (3×3×3 k-mesh, bands at 9 k-points) on 32 vCPUs (AMD EPYC).", "HSE06+SOC single point with band energies (18 atoms, 2×2×2 k-mesh, bands at 1 k-point): 68 s on 32 vCPUs (AMD EPYC).", "Together these used 64 vCPU-minutes."]}}